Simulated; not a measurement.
{"material": "amorphous SiO₂/largely crystalline HfO₂ with an oxide layer of 75% Lu and 25% Gd", "family": "dipole layers between amorphous silica and largely crystalline hafnia", "design": {"dopant": "Lu", "codopant": "Gd", "share": 25}, "added_cations_1e14_per_cm2": {"Gd": 1.81, "Lu": 5.44}, "method": "Learned potentials made this structure. NEP89 quenched the two films, and PET-MAD relaxed them, and then, with every mass set to 25 u, melted the middle of the stack at 5000 K, held it at 3200 K for 4.5 ps, cooled it to 1400 K in 9 ps and then to 100 K, and relaxed it. r²SCAN in VASP at 420 eV (PAW, Γ point, dipole correction) then relaxed it for up to 12 steps, towards 0.12 eV/Å. Atoms tagged 0 stayed where the potentials put them, and those tagged 2 moved as one body. A threshold shift is the vacuum step of a blank, which is the same stack with a layer of HfO₂, less this stack's. The learned potential is poor for open 4f shells, so it melted Y in place of Gd, and only the DFT relaxation tells the two apart. There Gd is trivalent, with its 4f electrons held in the core, so their levels are left out of the gap. Our DFT code has no PAW file of Eu, Gd or Yb with 4f in the core, so VASP calculated these cells. The undoped ones are our DFT code's.", "check_against_measurements": "This method missed its check: for six elements, differences between mean shifts were 0.32 V off, where 0.25 was allowed and predicting no change gives 0.44. That supports a large change's direction, and not its size. The other quantities are unchecked. Measured with Gd alone, in other stacks: about −0.35 V from a cap of unknown dose, though +0.11 V without the gate's silicon overlayer (Caraveo-Frescas et al., Applied Physics Letters, 2012). No measured shift was compared for Lu.", "limits": "There is no silicon channel, gate metal or fixed charge, and the layer was put at the interface by hand. The potentials have no explicit long-range electrostatics. PET-MAD's energies favour large dipoles more than r²SCAN's do, so it probably exaggerates differences between layers. The slab's free faces can set its gap. The melt's height is fixed by an assumed volume for each oxide, which the added thickness mostly repeats.", "note": "This is one small glass. Its step scatters from glass to glass by 0.6 to 1.2 V, depending on the layer, so only the mean of many is a prediction. A state's shares are of its weight inside VASP's PAW spheres, and another division would give other shares.", "zero_of_the_shifts": "The blank only adds HfO₂ to HfO₂, which should shift nothing, yet its vacuum step lies 0.26 ± 0.05 V from that of the stack with no layer, for an unknown cause. So the zero of these shifts is unsure by about that much, and those from the blank were mostly more negative than the measured ones.", "threshold_shift_of_all_cells_V": {"mean": -0.373, "standard_error": 0.072, "cells": 128, "mean_from_the_stack_with_no_layer": -0.108}, "r2SCAN": {"vacuum_step_hafnia_less_silica_eV": -1.455, "slab_gap_eV": 4.499, "highest_filled_state_shares": {"Si": 0.0, "O": 0.95, "Hf": 0.05, "Lu": 0.0, "Gd": 0.0}, "lowest_empty_state_shares": {"Si": 0.0, "O": 0.13, "Hf": 0.84, "Lu": 0.03, "Gd": 0.0}, "threshold_shift_V": -0.071, "largest_force_left_eV_per_angstrom": 0.137, "dopants": {"Gd": {"effective_coordination_number": 5.12, "oxygen_bond_angstrom": 2.326, "share_of_its_oxygens_on_Si": 0.58, "share_of_its_oxygens_on_Hf": 0.33}, "Lu": {"effective_coordination_number": 5.51, "oxygen_bond_angstrom": 2.213, "share_of_its_oxygens_on_Si": 0.5, "share_of_its_oxygens_on_Hf": 0.6}}, "Si_O_Si_bridges": 39, "oxygens_on_one_Si": 18, "O_O_bonds": 0}, "structure_from_the_learned_potentials": {"cell_angstrom": [10.5, 10.5, 29.0], "elements": "Si Si O O Si O Si O Si Si O O O O O O Si O O Si O O Si O O O O O Si O O O O Si O O Si Si O O Si O Si Si O O Si Si O O O O O O Si O O O O O O O Si O O Si O Si Si O O Si O O O Hf Hf O Hf Hf O Hf Hf O O O O O O Hf O O O O O O O O O Hf Hf O O O Hf Hf O O O Hf O O O O Hf O Hf O O Hf Hf O Hf Hf Hf Hf O O O O O Hf O Hf O O O O O Hf O O O Hf O O O O Lu O Gd Lu O Gd O O O Lu Lu O O Lu Lu O", "tags": "10101111000111100010000110110000000110011110001110101001110001100001000111221222111212212211122122212112111212222121112212112121112222112121112211111111111111111111", "positions_angstrom": [[10.467, 1.439, 12.308], [3.743, 7.962, 6.191], [8.907, 9.224, 13.965], [6.683, 7.696, 8.086], [9.288, 7.631, 13.76], [1.214, 7.735, 9.568], [3.855, 7.478, 16.15], [2.733, 5.631, 9.247], [7.82, 4.75, 7.244], [2.595, 2.684, 7.52], [5.491, 1.182, 6.357], [0.937, 10.15, 8.894], [6.365, 5.558, 12.884], [0.391, 7.476, 13.653], [6.045, 10.031, 10.683], [7.615, 5.301, 8.762], [2.109, 6.927, 8.5], [10.08, 1.79, 8.357], [6.431, 6.746, 10.548], [6.416, 6.373, 8.97], [4.412, 10.348, 8.319], [3.906, 3.559, 7.84], [4.159, 0.345, 6.783], [4.895, 8.612, 15.568], [2.477, 7.285, 15.351], [9.396, 4.462, 7.08], [4.816, 4.036, 14.413], [4.326, 1.36, 10.691], [6.806, 7.455, 6.474], [1.114, 6.364, 7.368], [6.284, 1.548, 8.854], [2.072, 2.208, 8.956], [2.573, 7.153, 5.339], [4.028, 4.717, 8.96], [5.128, 5.672, 8.308], [0.508, 1.305, 10.821], [0.027, 8.834, 9.316], [6.64, 1.864, 7.288], [7.368, 5.939, 6.218], [3.055, 2.937, 12.457], [1.998, 7.138, 13.754], [0.109, 2.974, 12.751], [1.811, 0.571, 14.662], [9.496, 8.738, 6.546], [3.752, 9.564, 5.891], [1.523, 3.654, 6.847], [6.098, 4.079, 13.452], [0.803, 1.221, 9.267], [4.43, 4.026, 10.369], [0.493, 5.216, 5.151], [8.492, 7.21, 12.295], [6.892, 3.44, 7.011], [5.779, 2.944, 12.303], [9.544, 8.254, 8.107], [1.056, 6.641, 5.776], [9.569, 9.169, 10.538], [3.372, 0.251, 14.406], [0.888, 0.53, 13.312], [3.296, 7.754, 7.755], [2.926, 1.389, 6.63], [8.011, 1.134, 6.891], [2.96, 8.134, 12.933], [4.309, 2.822, 11.465], [10.473, 7.84, 5.594], [5.292, 7.533, 5.858], [9.605, 1.288, 6.863], [10.063, 10.273, 6.481], [5.283, 0.504, 9.618], [0.107, 3.94, 6.143], [7.954, 8.522, 6.004], [10.096, 2.412, 5.754], [6.87, 6.856, 12.106], [0.083, 4.385, 14.998], [5.67, 9.209, 20.206], [1.777, 4.036, 22.032], [8.497, 0.534, 23.414], [7.014, 9.363, 18.678], [4.496, 7.54, 21.839], [3.25, 0.537, 23.424], [5.911, 2.286, 22.313], [7.389, 5.14, 16.738], [10.065, 7.579, 19.614], [9.84, 4.167, 19.614], [9.748, 4.039, 21.828], [8.723, 6.073, 19.295], [9.747, 0.538, 21.832], [4.546, 2.29, 23.79], [3.168, 9.295, 19.732], [4.496, 0.54, 21.836], [0.664, 5.787, 22.314], [7.901, 3.632, 19.181], [3.197, 5.886, 19.64], [5.563, 2.152, 20.137], [9.745, 7.538, 21.829], [1.776, 7.539, 22.034], [6.217, 7.435, 18.263], [9.794, 2.289, 23.788], [7.354, 9.288, 23.838], [7.354, 5.782, 23.843], [4.061, 0.588, 19.612], [5.911, 9.287, 22.316], [6.03, 0.292, 14.158], [2.97, 2.401, 19.572], [2.104, 2.287, 23.849], [6.965, 5.516, 18.704], [6.635, 2.198, 18.446], [3.091, 3.836, 17.095], [2.105, 9.287, 23.848], [0.592, 9.348, 20.174], [3.249, 7.537, 23.425], [7.026, 0.536, 22.022], [4.496, 4.044, 21.838], [1.776, 0.537, 22.035], [7.462, 3.635, 14.249], [0.663, 2.286, 22.317], [3.124, 0.612, 17.644], [9.045, 3.874, 15.924], [5.445, 4.078, 18.385], [9.795, 9.283, 23.788], [8.5, 7.533, 23.415], [4.822, 4.132, 16.374], [7.353, 2.284, 23.837], [9.815, 0.423, 19.715], [4.32, 7.562, 19.638], [0.662, 9.286, 22.317], [1.619, 3.71, 13.769], [7.026, 4.037, 22.023], [1.76, 2.122, 15.255], [5.87, 2.31, 16.533], [10.473, 8.213, 17.79], [7.023, 7.535, 22.03], [3.249, 4.036, 23.424], [9.795, 5.784, 23.785], [8.499, 4.034, 23.413], [5.671, 5.806, 20.25], [0.287, 0.547, 17.978], [4.546, 5.788, 23.8], [0.505, 5.764, 20.175], [2.103, 5.787, 23.844], [3.997, 4.138, 19.82], [8.901, 1.796, 15.704], [10.224, 3.713, 17.673], [4.548, 9.289, 23.794], [5.909, 5.784, 22.321], [8.882, 0.985, 12.377], [0.131, 2.312, 20.122], [1.202, 10.014, 15.73], [8.086, 0.803, 18.69], [7.636, 1.55, 14.006], [4.853, 6.181, 16.18], [9.552, 10.061, 16.192], [1.804, 9.352, 17.906], [3.468, 7.884, 17.676], [4.564, 9.573, 12.874], [8.569, 6.77, 14.905], [7.604, 9.157, 16.749], [8.607, 9.058, 19.782], [1.679, 2.329, 17.579], [4.868, 0.332, 15.992], [5.59, 0.325, 18.203], [2.151, 5.562, 13.409], [8.001, 9.556, 11.766], [6.827, 7.32, 15.926], [6.27, 8.207, 12.746]]}, "structure_after_r2SCAN": {"cell_angstrom": [10.5, 10.5, 29.0], "elements": "Si Si O O Si O Si O Si Si O O O O O O Si O O Si O O Si O O O O O Si O O O O Si O O Si Si O O Si O Si Si O O Si Si O O O O O O Si O O O O O O O Si O O Si O Si Si O O Si O O O Hf Hf O Hf Hf O Hf Hf O O O O O O Hf O O O O O O O O O Hf Hf O O O Hf Hf O O O Hf O O O O Hf O Hf O O Hf Hf O Hf Hf Hf Hf O O O O O Hf O Hf O O O O O Hf O O O Hf O O O O Lu O Gd Lu O Gd O O O Lu Lu O O Lu Lu O", "tags": "10101111000111100010000110110000000110011110001110101001110001100001000111221222111212212211122122212112111212222121112212112121112222112121112211111111111111111111", "positions_angstrom": [[10.232, 1.525, 12.157], [3.743, 7.962, 6.191], [8.842, 9.123, 13.695], [6.683, 7.696, 8.086], [9.218, 7.528, 13.51], [1.215, 7.736, 9.569], [3.666, 7.537, 15.806], [2.734, 5.63, 9.244], [7.82, 4.75, 7.244], [2.595, 2.684, 7.52], [5.491, 1.182, 6.357], [0.952, 10.138, 8.854], [6.016, 5.676, 12.765], [0.296, 7.412, 13.308], [6.034, 10.0, 10.629], [7.615, 5.301, 8.762], [2.109, 6.927, 8.5], [10.08, 1.79, 8.357], [6.283, 6.82, 10.498], [6.416, 6.373, 8.97], [4.412, 10.348, 8.319], [3.906, 3.559, 7.84], [4.159, 0.345, 6.783], [4.679, 8.676, 15.189], [2.345, 7.208, 14.967], [9.396, 4.462, 7.08], [4.393, 4.166, 14.178], [4.294, 1.29, 10.668], [6.806, 7.455, 6.474], [1.114, 6.364, 7.368], [6.284, 1.548, 8.854], [2.072, 2.208, 8.956], [2.573, 7.153, 5.339], [4.028, 4.717, 8.96], [5.128, 5.672, 8.308], [0.457, 1.232, 10.78], [0.034, 8.833, 9.31], [6.64, 1.864, 7.288], [7.368, 5.939, 6.218], [2.839, 2.843, 12.273], [1.899, 7.095, 13.372], [-0.123, 3.094, 12.446], [1.645, 0.686, 14.49], [9.496, 8.738, 6.546], [3.752, 9.564, 5.891], [1.523, 3.654, 6.847], [5.762, 4.216, 13.347], [0.807, 1.204, 9.243], [4.4, 3.986, 10.35], [0.493, 5.216, 5.151], [8.374, 7.097, 12.091], [6.892, 3.44, 7.011], [5.597, 2.948, 12.294], [9.544, 8.254, 8.107], [1.056, 6.641, 5.776], [9.565, 9.189, 10.52], [3.17, 0.339, 14.099], [0.534, 0.678, 13.297], [3.296, 7.754, 7.755], [2.926, 1.389, 6.63], [8.011, 1.134, 6.891], [2.858, 8.115, 12.581], [4.159, 2.764, 11.39], [10.473, 7.84, 5.594], [5.292, 7.533, 5.858], [9.605, 1.288, 6.863], [10.063, 10.273, 6.481], [5.282, 0.492, 9.587], [0.107, 3.94, 6.143], [7.954, 8.522, 6.004], [10.096, 2.412, 5.754], [6.738, 6.895, 12.035], [-0.07, 4.478, 14.676], [5.405, 9.336, 19.792], [1.466, 4.129, 21.6], [8.186, 0.628, 22.982], [6.758, 9.452, 18.26], [4.184, 7.634, 21.407], [2.939, 0.63, 22.992], [5.6, 2.38, 21.881], [7.211, 5.328, 16.419], [9.795, 7.654, 19.209], [9.532, 4.276, 19.225], [9.436, 4.132, 21.396], [8.435, 6.166, 18.98], [9.435, 0.631, 21.4], [4.235, 2.383, 23.358], [2.908, 9.381, 19.363], [4.185, 0.634, 21.404], [0.352, 5.88, 21.882], [7.627, 3.727, 18.759], [2.919, 6.023, 19.266], [5.315, 2.224, 19.714], [9.434, 7.631, 21.397], [1.465, 7.632, 21.602], [5.968, 7.554, 17.876], [9.483, 2.383, 23.356], [7.043, 9.381, 23.406], [7.042, 5.876, 23.411], [3.824, 0.654, 19.235], [5.6, 9.38, 21.884], [5.885, 0.38, 13.961], [2.701, 2.438, 19.301], [1.792, 2.38, 23.417], [6.698, 5.64, 18.327], [6.37, 2.301, 18.044], [2.796, 4.013, 17.154], [1.793, 9.381, 23.416], [0.302, 9.443, 19.763], [2.937, 7.63, 22.993], [6.714, 0.63, 21.59], [4.185, 4.138, 21.406], [1.465, 0.63, 21.603], [7.141, 3.851, 14.126], [0.352, 2.38, 21.885], [2.86, 0.722, 17.331], [8.836, 4.095, 15.597], [5.217, 4.189, 18.015], [9.484, 9.376, 23.356], [8.189, 7.626, 22.983], [4.41, 4.222, 16.142], [7.042, 2.378, 23.405], [9.514, 0.506, 19.31], [4.06, 7.656, 19.239], [0.351, 9.379, 21.885], [1.4, 3.764, 13.493], [6.715, 4.13, 21.591], [1.644, 2.245, 15.087], [5.463, 2.432, 16.18], [10.274, 8.252, 17.418], [6.712, 7.628, 21.598], [2.937, 4.13, 22.992], [9.484, 5.877, 23.353], [8.188, 4.127, 22.981], [5.368, 5.919, 19.836], [0.03, 0.645, 17.614], [4.234, 5.881, 23.368], [0.226, 5.85, 19.768], [1.792, 5.881, 23.412], [3.67, 4.245, 19.352], [8.62, 2.002, 15.329], [9.985, 3.837, 17.316], [4.236, 9.383, 23.362], [5.598, 5.878, 21.889], [8.655, 1.051, 12.202], [-0.146, 2.408, 19.69], [1.078, 10.063, 15.509], [7.809, 0.909, 18.293], [7.293, 1.799, 13.665], [4.675, 6.24, 15.916], [9.325, 10.237, 15.752], [1.539, 9.439, 17.6], [3.216, 8.007, 17.29], [4.446, 9.586, 12.641], [8.47, 6.687, 14.658], [7.422, 9.201, 16.363], [8.351, 9.154, 19.339], [1.393, 2.402, 17.422], [4.629, 0.403, 15.687], [5.351, 0.402, 17.779], [2.027, 5.529, 12.984], [7.966, 9.555, 11.684], [6.659, 7.402, 15.522], [6.253, 8.244, 12.768]]}, "run_times": ["melt and quench of 2 cells with the learned potential PET-MAD, 64 runs (164 atoms): 4,223 to 5,994 s each on 4 vCPUs (AMD EPYC).", "r²SCAN relaxation in VASP, 128 runs (164 atoms): 2,207 to 19,687 s each on 16 vCPUs (AMD EPYC, Intel Xeon).", "HSE06 single point in VASP, 4 runs (164 atoms): 1,446 to 2,193 s each on 16 vCPUs (AMD EPYC)."]}